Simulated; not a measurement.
{"formula": "ScMnNi", "space_group": "Imma", "property": "magnetocrystalline anisotropy and orbital moments", "method": {"name": "r²SCAN with spin–orbit coupling, in the projected form, by second variation, summed by tetrahedra, without the spins' canting", "program": "dft", "known_error": "On 20 ferromagnetic metals in our tests, given their measured structures and orders, it had the measured easy direction for 16 and the anisotropy constant within a factor of two for 10, but another order can reverse its sign. r²SCAN has no unique form for spins that can tilt. On 60 random magnets with small cells, in the DFT code but with smearing, older PAW data and coarser k-meshes, the spin–orbit part in its multicollinear form, which we trust less, differed from the projected form's by a median of 21%, and had the other sign for 6."}, "notes": ["The anisotropy field is 2K/M, the magnetic hardness is √(K/μ₀M²), and the bound on the energy product is for a coercivity as large as that field.", "The anisotropy is for 0 K, and includes the dipolar energy. We haven't tested the orbital moments against measurements.", "The remaining notes are on the crystal's structure and ground state.", "r²SCAN can give a metal moments that are too large, or that the real one lacks, and can choose the wrong order.", "r²SCAN's large moments on Mn made several metals' volumes over 5% too large in our tests."], "values": {"anisotropy_constant_MJ_per_m3": 0.6, "anisotropy_energy_meV_per_magnetic_atom": 0.084, "easy_axis": "a", "hard_axis": "c", "direction_is_clear_of_the_k_point_error": true, "anisotropy_field_T": 1.9, "magnetic_hardness_parameter": 1.11, "bound_on_the_energy_product_kJ_per_m3": 121, "spin_magnetisation_T": 0.78, "orbital_moments_μB": {"spins along a": {"Sc": -0.005, "Mn": 0.013, "Ni": 0.029}, "spins along b": {"Sc": -0.004, "Mn": 0.011, "Ni": 0.032}}}, "structure": {"cell": {"a": 5.188, "b": 5.074, "c": 6.846}, "sites": [["Sc", "4e", 0, 0.25, 0.6303], ["Mn", "4c", 0.25, 0.25, 0.25], ["Ni", "4a", 0, 0, 0]], "relaxed_in": "r²SCAN", "starting_structure": "a calculated one from the Alexandria database"}, "ground_state": {"method": "r²SCAN", "program": "dft", "energy_above_hull_meV_per_atom": 0, "magnetic_order": "ferromagnetic"}, "notes_on_the_results": {"notes": ["Spin–orbit coupling is added to the collinear state by second variation. In r²SCAN the spin moments within atomic spheres are Sc −0.46, Mn 3.30, Ni 0.53 μB. The magnetic atoms are taken to be those of Mn and Ni.", "The easiest direction is a. Spins along b cost 0.084 meV per magnetic atom more, and along c, the hardest, 0.124. The barrier between the first two is K = 0.60 MJ/m³, to within about 0.01 from the k-points and how they are summed.", "In meV per magnetic atom, the energy along b less that along a is made of +0.033 from spin–orbit coupling in second variation with smearing, −0.001 from removing the smearing and +0.053 from the dipolar fields between the atoms (without a sample's shape). Half the change in each element's spin–orbit energy is Sc −0.006, Mn +0.037, Ni +0.002. That splits what two elements cause together equally between them, and would add up to the first part if second order were exact.", "Orbital moments are means over a site's atoms, projected on orthogonalised (Löwdin) atomic orbitals, in second variation, and positive where parallel to the atom's spin.", "The dipolar part is summed over the spin density of the run without spin–orbit coupling. It leaves out each atom's field on itself, taking an atom to be all the points that lie nearest to it.", "In its projected form, r²SCAN sees the spin density only along the direction that is being tested, so a tilt of the spins away from that direction has no exchange field. Symmetry lets the spins cant when they lie along some of these directions. The projected form leaves out the energy of that canting, which can exceed the whole anisotropy, and reverse its sign.", "The finest k-mesh has 3,456 points. The directions' energies are summed on it by tetrahedra, which have no smearing but converge more slowly with the k-mesh. The density, the spin and orbital moments and the elements' shares have a Gaussian smearing of 0.1 eV. The PAW data and the cutoff, of 528 eV, are the defaults of the DFT code."]}, "run_times": {"this_property": ["r²SCAN single point (6 atoms, 432 k-points, spin-polarised): 13 s on 4 vCPUs (Intel Xeon).", "NumPy and SciPy, dipolar sum over the spin density: 2 s on 4 vCPUs (Intel Xeon).", "r²SCAN single point with force-theorem magnetic anisotropy, continued from the converged state (6 atoms, 432 k-points, 3,456-point k-mesh for the non-self-consistent bands, spin-polarised): 2.0 min on 4 vCPUs (Intel Xeon).", "Together these used 8.9 vCPU-minutes."]}}